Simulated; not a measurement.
{"film": "amorphous In–Ga–Zn oxide (In:Ga:Zn = 1:2:1)", "defect": "an oxygen vacancy", "method": "Plane-wave PAW DFT in VASP 6.6.1, with the potentials In_d, Ga_d_GW, Zn, O and H, at 450 eV, in a periodic amorphous cell of about 72 metal atoms, made self-consistent at the one k-point (¼, ¼, ¼). Each run begins with a rough one in PBEsol, which in a charged cell gives a BRMIX warning, as it starts from neutral atoms. Every run is a single point at a structure that r²SCAN relaxed in our DFT code, in a cell that a learned potential had quenched. A defect's structure is a minimum from a search about one site. It needn't be the lowest there, nor its charge the stable one. The cell has one defect for about 100 O, and a uniform background cancels any charge. Its O are matched to the perfect film's by the least movement, which also names any vacant site, and a distance from the defect is from the nearest of that site and its H. The O K edge is the absorption of X-rays by one O's 1s electron, in the dipole approximation, as the mean of three polarisations. The cell is made self-consistent, without spin, with a whole 1s electron or half of one taken from that O and from the cell, in the meta-GGA r²SCAN or LAK. With that density held, the empty levels are found at four special k-points. A line's energy is its level, plus the cost in total energy of the whole hole in the same functional, plus one constant for each method, which puts crystalline ZnO's highest peak at 537.6 eV, the median of seven published spectra, which span 1.1 eV. Lines are Gaussians, 1 eV wide at half height, and there are no vibrations or excitations of a second electron. Everything is for 528 to 548 eV. The edge is where the cross-section first reaches 0.25 Mb, the mean energy is weighted by it, and a peak is a maximum that stands out by 3% of the highest. An initial-state shift is the depth of r²SCAN's 1s level with no hole, less the mean in the perfect cell. For that, the levels of the half of the atoms that lie furthest from the defect are aligned with the perfect cell's. The O is the hydroxyl's, or at a vacancy the one within 4 Å whose level the vacancy changes most, up or down. It's compared with the O at the same site of the perfect film. A film's spectrum would be the mean over all its O. The initial-state shifts aren't corrected for the charged defect's periodic images or background. In, Ga and Zn count as bonded to O within 2.65, 2.35 and 2.5 Å, and to H within 2.45, 2.2 and 2.25, and H to O within 1.3.", "film's_making": "The film is modelled by 8 cubic, periodic and stoichiometric cells of 171 atoms, with no surface and no hydrogen of their own. A learned potential cooled each from a melt, at 10 K/ps from 1,900 to 700 K, at no pressure. r²SCAN relaxed the cells to zero pressure, though a cube keeps a shear stress of about 1 GPa, and aged them: it put a vacancy (neutral, and +2) or a proton at each O, or a hydride beside each metal atom, relaxed, undid that and relaxed again, and kept any form that was over 0.04 eV lower with no O–O or metal–metal bond. A wider search can still find lower ones. A sputtered or ALD film isn't made so, and its structure may differ.", "known_errors": "At three sites in r²SCAN with a whole hole, a 3×3×3 mesh in place of the four k-points changed the cross-section by 1% on average, and moved the edge and peaks by at most 0.1 eV, though a faint peak can come or go. No larger cell was tried, and no second code has repeated a spectrum.", "lab_check": "Six measured peaks of crystalline β-Ga₂O₃, In₂O₃ and Mg(OH)₂ were compared with our nearest ones. On the scale that we had fixed beforehand, from the highest peaks of ZnO and MgO, r²SCAN's with a whole hole were 1.0 eV off on average, or 30% of the peaks' spacing, which misses our bar of 15%. That matched different peaks of MgO, so after seeing the spectra we set the scale here on ZnO alone. On it the miss is 0.5 eV (15%) with a whole hole in either functional, which is no fresh test. Half a hole does as well on the oxides, but gives no separate first peak in the hydroxide. The heights weren't checked, and we found no measured spectrum of a film like these or of a defect.", "series": "O K edges: oxygen vacancies in amorphous In–Ga–Zn oxide (In:Ga:Zn = 1:2:1)", "cell": {"name": "cell 2, site 126", "atoms_with_no_defect": "In18 Ga36 Zn18 O99", "side_Å": 12.88, "film's_density_g/cm³": 5.66}, "charge": "+2", "metals_about_the_vacant_site_in_the_perfect_film": "In3", "atoms_within_4_Å_of_the_defect_or_described_below,_by_their_numbers_in_this_cell,_xyz_in_Å": "the vacant site: 0.00 0.00 0.00; O 79: 1.47 -1.33 -0.96; In 12: -0.44 2.26 0.11; In 16: 2.42 0.49 -0.10; O 162: -2.14 -0.75 -1.43; In 11: -0.51 -2.13 -1.62; O 117: 1.41 2.11 -1.16; O 83: 1.32 2.59 1.23; O 109: -2.00 1.99 1.47; O 130: -1.60 2.34 -1.55; Ga 38: -2.16 0.84 -2.41; O 136: -0.45 -3.42 -0.05; O 84: 2.97 0.21 1.84; O 123: -1.15 -0.53 3.66; Ga 23: 3.08 -1.50 -1.94; O 125: 3.25 0.37 -2.18", "about_this_form": ["The perfect film here is a lower form of the cell, to which the search for this defect led."], "O": "atom 117", "is": "the most changed O within 4 Å", "neighbours_(and_how_many_O_each_metal_has)": "Zn at 1.98 Å (5 O), Ga at 2.01 Å (5 O), In at 2.18 Å (5 O), In at 2.25 Å (5 O)", "from_the_defect_Å": 2.79, "in_the_perfect_film": "Zn at 1.89 Å (4 O), Ga at 1.90 Å (5 O), In at 2.26 Å (6 O), In at 2.29 Å (6 O)", "moved_from_there_Å": 0.17, "initial-state_shift_in_r²SCAN_eV": 0.52, "of_which_the_change_from_the_perfect_film_eV": 0.81, "absorption_in_the_perfect_film": {"cross-section_in_Mb_at_every_0.5_eV_from_528_eV": {"r²SCAN, whole hole": "0.00 0.00 0.00 0.00 0.00 0.01 0.03 0.09 0.20 0.39 0.65 0.87 0.98 1.00 0.95 0.85 0.75 0.64 0.65 0.70 0.66 0.60 0.63 0.64 0.62 0.59 0.55 0.56 0.55 0.46 0.44 0.48 0.47 0.42 0.37 0.37 0.36 0.32 0.29 0.29 0.31", "r²SCAN, half a hole": "0.00 0.00 0.00 0.00 0.01 0.03 0.07 0.14 0.24 0.39 0.58 0.73 0.87 0.97 0.98 0.99 0.89 0.82 0.84 0.83 0.73 0.72 0.76 0.76 0.75 0.72 0.74 0.76 0.66 0.56 0.55 0.58 0.58 0.50 0.47 0.45 0.40 0.36 0.34 0.35 0.38", "LAK, whole hole": "0.00 0.00 0.00 0.00 0.00 0.01 0.04 0.10 0.22 0.42 0.67 0.87 0.97 0.98 0.93 0.83 0.73 0.63 0.64 0.67 0.61 0.55 0.58 0.59 0.58 0.56 0.54 0.54 0.53 0.46 0.43 0.45 0.46 0.43 0.37 0.36 0.35 0.31 0.28 0.29 0.31"}, "peaks_in_eV_(and_Mb)": {"r²SCAN, whole hole": "534.4 (1.00), 537.5 (0.70), 539.3 (0.64), 543.7 (0.48)", "r²SCAN, half a hole": "535.4 (0.99), 537.2 (0.85), 539.3 (0.76), 541.4 (0.76), 543.7 (0.59)", "LAK, whole hole": "534.4 (0.98), 537.5 (0.67), 539.3 (0.59)"}, "edge_eV": {"r²SCAN, whole hole": 532.16, "r²SCAN, half a hole": 532.04, "LAK, whole hole": 532.11}, "mean_energy_eV": {"r²SCAN, whole hole": 538.73, "r²SCAN, half a hole": 539.01, "LAK, whole hole": 538.69}}, "absorption_with_the_defect": {"cross-section_in_Mb_at_every_0.5_eV_from_528_eV": {"r²SCAN, whole hole": "0.00 0.00 0.00 0.00 0.02 0.11 0.23 0.23 0.38 0.71 0.90 0.85 0.80 0.79 0.79 0.86 0.81 0.65 0.53 0.50 0.56 0.55 0.48 0.50 0.56 0.58 0.52 0.43 0.40 0.45 0.45 0.43 0.44 0.45 0.41 0.37 0.37 0.39 0.41 0.42 0.43", "r²SCAN, half a hole": "0.00 0.00 0.00 0.00 0.04 0.16 0.28 0.34 0.48 0.70 0.81 0.85 0.86 0.85 0.93 1.06 1.02 0.81 0.66 0.67 0.69 0.60 0.56 0.64 0.71 0.68 0.58 0.51 0.54 0.55 0.51 0.51 0.53 0.51 0.44 0.41 0.41 0.44 0.46 0.49 0.51", "LAK, whole hole": "0.00 0.00 0.00 0.00 0.04 0.17 0.21 0.21 0.42 0.74 0.84 0.78 0.81 0.82 0.82 0.86 0.78 0.62 0.50 0.48 0.53 0.50 0.45 0.48 0.53 0.53 0.48 0.40 0.38 0.43 0.45 0.42 0.43 0.44 0.41 0.36 0.36 0.38 0.41 0.43 0.45"}, "peaks_in_eV_(and_Mb)": {"r²SCAN, whole hole": "533.1 (0.90), 535.6 (0.86), 538.2 (0.57), 540.3 (0.58), 542.7 (0.46)", "r²SCAN, half a hole": "535.7 (1.07), 537.8 (0.70), 540.1 (0.71), 542.3 (0.56)", "LAK, whole hole": "532.9 (0.84), 535.5 (0.86), 538.1 (0.53), 540.2 (0.54), 542.8 (0.45)"}, "edge_eV": {"r²SCAN, whole hole": 531.64, "r²SCAN, half a hole": 530.82, "LAK, whole hole": 531.65}, "mean_energy_eV": {"r²SCAN, whole hole": 538.56, "r²SCAN, half a hole": 538.61, "LAK, whole hole": 538.51}}, "change_from_the_perfect_film_eV": {"edge": {"r²SCAN, whole hole": -0.53, "r²SCAN, half a hole": -1.22, "LAK, whole hole": -0.46}, "mean energy": {"r²SCAN, whole hole": -0.18, "r²SCAN, half a hole": -0.4, "LAK, whole hole": -0.18}}, "run_times": ["r²SCAN ground state, with core levels and field gradients, in VASP, 2 runs (170 to 171 atoms): 654 to 792 s each on 16 vCPUs (AMD EPYC).", "r²SCAN single point with a core hole, and its absorption at that density, in VASP, 2 runs (170 to 171 atoms): 1,549 to 1,645 s each on 16 vCPUs (AMD EPYC).", "r²SCAN single point with half a core hole, and its absorption at that density, in VASP, 2 runs (170 to 171 atoms): 1,843 to 2,475 s each on 16 vCPUs (AMD EPYC).", "LAK single point with a core hole, and its absorption at that density, in VASP, 2 runs (170 to 171 atoms): 1,652 to 2,263 s each on 16 vCPUs (AMD EPYC, Intel Xeon).", "LAK ground state, with core levels and field gradients, in VASP, 2 runs (170 to 171 atoms): 801 to 951 s each on 16 vCPUs (AMD EPYC, Intel Xeon)."]}